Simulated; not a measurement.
{"formula": "Ca(OH)2", "space_group": "P-3m1", "property": "relaxed structure and ground state", "method": {"name": "optB86b-vdW", "program": "VASP 6.6.1", "in_general": "The crystal is relaxed with density functional theory in VASP, a plane-wave PAW code, using optB86b-vdW, a nonlocal van der Waals functional, with spin. DFT starts from a learned potential's guess (PET-MAD or PET-OMat) where that lies near the starting structure, and from the starting structure too where the guess goes far. A few collinear magnetic orders are tried wherever a moment survives, and the relaxation keeps the starting symmetry unless such an order lowers it. All this is at 0 K, for perfectly ordered crystals, without zero-point energy, spin–orbit coupling or a Hubbard U. VASP gives the energies, forces and stresses, and our own optimiser moves the atoms and the cell, with the stress corrected for the finite cutoff."}, "values": {"volume_Å3_per_atom": 10.66, "density_g_per_cm3": 2.31, "formation_energy_eV_per_atom": -1.983, "band_gap_eV": 4.31, "least_direct_gap_eV": 4.31, "magnetic_order": "none"}, "structure": {"cell": {"a": 3.578, "c": 4.807}, "sites": [["Ca", "1a", 0, 0, 0], ["O", "2d", "1/3", "2/3", 0.2385], ["H", "2d", "1/3", "2/3", 0.4411]], "relaxed_in": "optB86b-vdW", "starting_structure": "a measured one from the Crystallography Open Database", "before_relaxation": {"space_group": "P-3m1", "cell": {"a": 3.589, "c": 4.911}, "sites": [["Ca", "1a", 0, 0, 0], ["O", "2d", "1/3", "2/3", 0.2341], ["H", "2d", "1/3", "2/3", 0.4285]]}}, "measured": ["Measured at an unlisted temperature: a = 3.589 Å and c = 4.911 Å (Acta Crystallographica B 49, 812, 1993; COD 1001769). The relaxed volume is 2.7% smaller. In the measured cell, the relaxed fractional coordinates put every atom within 0.07 Å of its measured place."], "notes_on_the_results": {"notes": ["Relaxed Ca(OH)₂: space group P-3m1, 5 atoms in the primitive cell, 10.66 Å³ per atom, 2.31 g/cm³", "Neighbours: Ca has 6 O at 2.36 Å [CaO₆ octahedron, angles 82 to 98°]. O has 1 H at 0.97 Å and 3 Ca at 2.36 Å. H has 1 O at 0.97 Å, and faces 3 O at 2.58 Å (O–H···O 127°). The shortest Ca–Ca distance is 3.58 Å.", "The strongest bonds, judged by their lengths, form layers, and the shortest contact between those is H–H at 2.14 Å. Between atoms other than H it is O–O at 3.25 Å.", "Formation energy: −1.983 eV per atom, from fcc Ca (space group Fm-3m), O₂ molecules and H₂ molecules.", "Magnetism: no moments survive from a start with parallel spins.", "Band gap (optB86b-vdW): 4.31 eV, direct, at Γ."]}, "run_times": {"this_calculation": ["VASP, optB86b-vdW single point (5 atoms, 100 k-points, spin-polarised, light settings): 10 s on 16 vCPUs (AMD EPYC).", "The learned potential PET-OMat, finite-difference Hessian to precondition DFT's relaxation, 2 runs (5 atoms): 9 to 12 s each on 4 vCPUs (Intel Xeon).", "VASP, optB86b-vdW relaxation, 2 runs (5 atoms): 36 s (100 k-points, 4 steps) and 55 s (450 k-points, 3 steps) on 16 vCPUs (AMD EPYC).", "VASP, optB86b-vdW single point with band energies (5 atoms, 240 k-points, bands at 134 k-points): 28 s on 16 vCPUs (AMD EPYC).", "Together these used 36 vCPU-minutes."]}}